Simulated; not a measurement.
{"material": "amorphous Si₆₁Ca₃₉ oxide", "nominal_atomic_percent": {"Ca": 14.94, "O": 61.69, "Si": 23.37}, "how_its_cells_were_made": "The learned potential PET-MAD-S 1.6 cooled 6 melts of about 100 atoms (starting temperature 3700 to 4300 K) at 82 to 94 K/ps, with its pressure corrected to DFT's, to 45% of their starting temperature, and then to 300 K in a few ps. VASP, in r²SCAN+rVV10 without spin, then relaxed each glass's atoms and volume at 0 K. Springs kept the hot anions from pairing. So fast a quench leaves more disorder than a real glass has, and the composition may really crystallise or unmix.", "cells": 6, "density": {"method": "The volume that VASP's r²SCAN+rVV10 gave after the learned potential's quench.", "known_error": "It was 4% from the measured density (root mean square) in 45 oxide glasses and dense films.", "g_per_cm3": 2.72}, "thermal_conductivity": {"method": "Calculated by the harmonic theory of Allen and Feldman, in r²SCAN+rVV10 without spin, by our plane-wave PAW DFT code. That relaxed each cell's atoms again at its volume, to 0.003 eV/Å, and found its force constants by perturbation theory, at 500 eV and Γ. They were interpolated to 4×4×4 wavevectors, with the long-ranged forces of the Born charges. A mode's diffusivity sums its couplings to the others by the heat flux, and we gave that sum's delta function a Gaussian's standard deviation of 1.3 meV, which is four spacings of the lower half of the modes. The modes have Bose–Einstein statistics, and the structure is frozen at every temperature. Anharmonicity, the long free paths of sound waves, any electrons' heat and a film's interfaces are left out.", "known_error": "It usually reads low, and it failed its check on films. For about 55 bulk oxide glasses at room temperature, it gave a median 0.8 of the measured value, and 0.65 to 1.1 for eight in ten. About a quarter of those were measured as diffusivities, which we multiplied by our own heat capacities. For 19 oxide and nitride films the median was 0.8 too, but that range was 0.5 to 1.6, and it predicted the changes between one laboratory's films no better than assuming none. In–Zn and In–Ga–Zn oxides read 0.45 to 0.75, and no oxide of Hf or Zr could be checked. Other temperatures are nearly unchecked, and the cold values can be much lower still, as Si₃N₄'s was at 100 K.", "numerical_tests": "In tests on three to fourteen oxide cells each, other k-points, a higher cutoff or HSE06 moved the value at 300 K by under 2%. Twice the atoms moved Al₂O₃'s by 2%, and SiO₂'s by −1 ± 8%. VASP's force constants, with our own sum, agreed within 3% in two cells.", "cautions": ["Some of these results are doubtful; see the notes after them."], "at_300_k_w_per_m_k": 0.849, "its_standard_error_over_the_cells": 0.005, "by_cell_at_300_k_w_per_m_k": {"1": 0.847, "2": 0.853, "3": 0.854, "4": 0.835, "5": 0.867, "6": 0.836}, "thermal_diffusivity_at_300_k_mm2_per_s": 0.426, "by_temperature_w_per_m_k": {"100 K": 0.465, "150 K": 0.624, "200 K": 0.727, "250 K": 0.797, "300 K": 0.849, "400 K": 0.917, "500 K": 0.96, "600 K": 0.987}, "notes_on_the_results": {"cautions": ["In cells 1 and 4, some interpolated modes away from Γ are imaginary, and are left out."]}}, "minimum_thermal_conductivity": {"method": "Cahill and Pohl's formula, for comparison, with the speeds of sound from Voigt's averages of VASP's r²SCAN+rVV10 elastic constants. For those a learned potential proposed how the ions follow a strain.", "known_error": "For about 75 oxides and nitrides, the value at 300 K was a median 1.0 times the measured one, and 0.7 to 1.6 for eight in ten. Such cells' Young's moduli average about a fifth under the measured ones, so the speeds are probably a tenth low.", "longitudinal_and_transverse_speeds_km_per_s": [5.8, 3.14], "at_300_k_w_per_m_k": 1.0, "at_high_temperature_w_per_m_k": 1.2}, "thermodynamics": {"method": "Our harmonic sums over the same r²SCAN+rVV10 modes of our DFT code, at constant volume.", "known_error": "They weren't checked against measurements. They leave out anharmonicity, expansion, the glass transition and the configurational entropy.", "heat_capacity_j_per_g_k": {"100 K": 0.289, "150 K": 0.442, "200 K": 0.561, "250 K": 0.656, "300 K": 0.732, "400 K": 0.844, "500 K": 0.917, "600 K": 0.965}, "vibrational_entropy_at_300_k_j_per_k_and_mole_of_atoms": 16.6, "zero_point_energy_mev_per_atom": 89.5}, "vibrations": {"method": "Our sums over the same harmonic r²SCAN+rVV10 modes and Allen–Feldman diffusivities of our DFT code, with the cells pooled. A participation ratio is 1 where all atoms share a mode's energy equally.", "known_error": "They weren't checked against measurements. In four cells of various glasses, VASP's wavenumbers agreed within about 5 cm⁻¹ (root mean square). So small a cell describes the lowest band poorly, and overstates a localised mode's participation ratio.", "columns": ["per cent of the modes", "their mean diffusivity in mm²/s", "per cent of the conductivity at 300 K", "their mean participation ratio at Γ", "per cent of the infrared intensity at Γ, by the Born charges of every cell"], "by_wavenumber_per_cm": {"0 to 100": [6.6, 0.856, 20.0, 0.39, 0.7], "100 to 200": [15.7, 0.6, 32.2, 0.41, 3.2], "200 to 300": [15.4, 0.441, 21.5, 0.41, 6.7], "300 to 400": [13.2, 0.3, 11.2, 0.43, 6.5], "400 to 500": [11.9, 0.277, 8.1, 0.42, 11.6], "500 to 600": [6.8, 0.193, 2.8, 0.34, 4.3], "600 to 700": [4.0, 0.135, 0.9, 0.25, 2.6], "700 to 800": [4.8, 0.14, 0.9, 0.21, 4.5], "800 to 900": [2.9, 0.06, 0.2, 0.1, 8.7], "900 to 1000": [7.1, 0.135, 0.8, 0.15, 22.1], "1000 to 1100": [8.5, 0.213, 1.1, 0.2, 22.3], "1100 to 1200": [2.9, 0.23, 0.3, 0.1, 6.4], "1200 to 1300": [0.2, 0.135, 0.0, 0.02, 0.5]}}, "dielectric_response": {"method": "Perturbation theory in r²SCAN+rVV10 by our DFT code, on a shifted 2×2×2 mesh, with the ions' part from the harmonic modes at Γ. One soft mode can dominate that part in a cell, so these are medians over every cell.", "known_error": "These weren't themselves checked against measurements. In 356 oxide cells both constants were a median 2% above those of a method in VASP, whose static constant erred by about 25% against measured oxides. That one was 1.6 to 1.8 times too high for five of nine films with much La or Zr, and only 0.4 to 0.6 of the four highest measured constants, those of Nb₂O₅, SrTa₂O₆, LaLuO₃ and a bismuth borate.", "electronic_dielectric_constant": 2.58, "static_dielectric_constant": 7.99, "mean_born_charges_e": {"Ca": 2.35, "O": -1.74, "Si": 3.1}}, "run_times": ["r²SCAN+rVV10 relaxation, perturbation theory with a field and Allen–Feldman sums in our DFT code, 6 runs (99 to 102 atoms): 387 to 501 s each on 16 vCPUs (AMD EPYC)."]}